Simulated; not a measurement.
{"property": "formation energy and charge levels of a defect in a 2D semiconductor or insulator", "host": "monolayer HfSe₂ (1T)", "formula": "HfSe2", "defect": "a vacancy on a site of Hf", "symbol": "v_Hf", "series": ["Atoms on a site of Hf, in monolayer HfSe₂, with what is put in changing", "Monolayers with a vacancy on the site of a cation, with the host changing"], "method": "Plane-wave PAW DFT in our DFT code, on a free-standing monolayer that repeats only in its plane, with no symmetry and no vibrations. r²SCAN+rVV10 made 92 rough relaxations in a cell of 36 sites at one k-point, from different sites, remade bonds, random moves and net spins, and from the lowest neutral shapes among 120 relaxations in the learned potential PET-MAD and in another. r²SCAN+rVV10 relaxed the lowest few at each charge in the main cell of 108 sites at Γ, and HSE06, which has no dispersion here, relaxed the lowest few of those, and each charge's shape at the next. r²SCAN+rVV10 also tried HSE06's lowest. rev-vdW-DF2 relaxed only r²SCAN+rVV10's lowest, or failing that HSE06's. Each of these three functionals has its own lattice, which is held. Forces were brought under 0.025 eV/Å. The charges from −2 to +2 were tried. The screened hybrid is a single point on HSE06's structure. It is r²SCAN with a share of exact exchange that follows the sheet's calculated screening, from 8% at short range to 100% at long range. Spin–orbit coupling is only in the values that name it, which are single points with any moment along the normal. Each listed charge's lowest state in the main cell was tested by our DFT code's search for lower electronic states. A charged cell is corrected to a lone defect by our own form of the dielectric-slab correction (after Komsa and others, Phys. Rev. X 4, 031044), with r²SCAN+rVV10's static polarisabilities and the far atoms' potentials.", "lab_check_and_known_error": "This kind missed its lab check for levels, sites and ionisation energies, and passed it for the type of doping. The levels were measured by tunnelling in Mo and W dichalcogenides on substrates, while these sheets are free, and are themselves uncertain by 0.1 to 0.35 eV. With spin–orbit shifts added, HSE06's one-electron levels missed 21 measured depths by 0.30 eV on average (14% of the gap, against a mark of 10%), mostly by being shallower, and ordered 87% of clearly different pairs rightly. Its charge transition levels missed 12 by 0.29 eV (15%), the screened hybrid's by 0.27 (14%), and both ordered only 55% rightly. HSE06 had the measured type of doping in 24 of 26 cases, and the site, shape or spin in 10 of 14, some of them measured on thicker crystals, and two hosts' ionisation energies missed by 3% on average. Before doubtful measurements were set aside those were 25 of 29, 10 of 15 and, for three hosts, 6%. No formation energy was checked against a measurement. In r²SCAN+rVV10, and mostly in Mo and W dichalcogenides, a cell about twice as large moved formation energies and levels by 0.02 eV on average (under 1% of the mean energy or gap), though a shallow carrier's can move by 0.2. In that functional VASP repeated 49 formation energies to 0.02 eV on average (0.7% of their mean size), and 99 levels to under 0.01 eV (0.3% of the gap). In 59 cases from across this kind, a search with three times the starts found an HSE06 state that was over 0.1 eV lower (4% of a typical gap) at 10 of 195 charges, by up to 0.85 eV, though at none in a Mo or W dichalcogenide.", "definitions": "A defect counts as named while its guests stay near their sites and no other atom leaves its own by most of a bond. Other defects of the same atoms, such as swaps, weren't searched in full. Charge transition levels are thermodynamic, between the lowest shapes and spins found at each charge, and include the weakly screened energy of charging a sheet in vacuum. Of the band gaps, only the screened hybrid's and G₀W₀'s have that energy too, so a level just beyond another method's edge (a negative depth) can be inside a free sheet's gap. The screened hybrid's depths can be a few tenths of an eV too large, as its gap is mostly wider than G₀W₀'s and lacks spin–orbit coupling. A substrate or a dielectric would narrow the gap, and make donors and acceptors shallower. A carrier spreads over the cell if its mean weight on the outer half of the atoms is over 60% of that on all. A charge that is only such a carrier isn't counted, and a method that doesn't hold a charge has no value for its levels. A defect that is positive at mid-gap acts as a donor, and one that is negative as an acceptor, while a neutral one may still be a deep trap. There two charges are given where a level lies within 0.1 eV, and a neutral defect's spread carrier counts as given up. The screening length is 2π times the in-plane polarisability. One-electron levels are Kohn–Sham eigenvalues above that method's valence band, aligned by the far atoms with no charge correction. They're among the ten bands on either side of the last filled one, less those that spread over the cell. Without spin or spin–orbit coupling each holds two electrons. HSE06's solid reservoirs have r²SCAN+rVV10's cells, which are scaled to its own minimum unless they hold layers, chains or molecules. In a limit that is rich in one of the host's elements, the monolayer sets the other's, and no further compound is considered. A method in which the monolayer is unstable against its elements has no such limits. Heights count from the bent sheet, and nearest atoms are in Å from the defect's middle, with z along the normal. Moments are Hirshfeld's. A small v is a vacancy.", "notes": ["At the charge +1, HSE06 didn't hold a further hole at the defect.", "In the screened hybrid the charge +2 is stable over less than 0.15 eV, which is within the method's error."], "host_values": {"lattice_constants_Å": {"HSE06": [3.771], "r²SCAN+rVV10": [3.755], "rev-vdW-DF2": [3.75]}, "bonds_in_HSE06_Å": {"Hf–Se": [2.68]}, "band_gap_eV": {"HSE06": 1.36, "screened hybrid": 2.06, "r²SCAN+rVV10": 0.95, "rev-vdW-DF2": 0.57, "r²SCAN+rVV10 with spin–orbit coupling": 0.78, "G₀W₀ from r²SCAN, on HSE06's structure": 2.03}, "valence_band_from_the_vacuum_eV": {"HSE06": -6.14, "screened hybrid": -6.49, "r²SCAN+rVV10": -5.9, "rev-vdW-DF2": -5.69, "r²SCAN+rVV10 with spin–orbit coupling": -5.71}, "static_screening_length_in_r²SCAN+rVV10_Å": 133.8, "formation_energy_eV_per_formula_unit": {"HSE06": -4.65, "r²SCAN+rVV10": -4.4, "rev-vdW-DF2": -3.82}}, "formation_energy_when_neutral_eV": {"caution": "Some of these results are doubtful; see the notes after them.", "from hcp Hf": {"HSE06": 6.58, "r²SCAN+rVV10": 6.68, "rev-vdW-DF2": 5.88}, "Hf-rich": {"HSE06": 6.58, "r²SCAN+rVV10": 6.68, "rev-vdW-DF2": 5.88}, "Se-rich": {"HSE06": 1.93, "r²SCAN+rVV10": 2.27, "rev-vdW-DF2": 2.06}, "notes_on_the_results": {"caution": ["The defect overlaps its images, so this value depends on the cell's size. In r²SCAN+rVV10 it moves by +0.15 eV from Γ to the zone's boundary. The defect bends or strains the whole cell, so its energies depend on the cell's size, and a substrate would change them."]}}, "charge_with_the_Fermi_level_at_mid_gap": {"HSE06": "0", "screened hybrid": "0", "r²SCAN+rVV10": "0", "rev-vdW-DF2": "0"}, "charges_stable_within_the_gap": {"HSE06": [0, -2], "screened hybrid": [2, 0, -2]}, "charge_transition_levels": [{"transition": "(+2/0)", "caution": "Some of these results are doubtful; see the notes after them.", "from_the_vacuum_eV": {"HSE06": -6.32, "screened hybrid": -6.41, "r²SCAN+rVV10": -6.36, "rev-vdW-DF2": -6.25, "r²SCAN+rVV10 with spin–orbit coupling": -6.35}, "above_the_valence_band_eV": {"HSE06": -0.18, "screened hybrid": 0.08, "r²SCAN+rVV10": -0.46, "rev-vdW-DF2": -0.56, "r²SCAN+rVV10 with spin–orbit coupling": -0.64}, "below_the_conduction_band_eV": {"HSE06": 1.54, "screened hybrid": 1.97, "r²SCAN+rVV10": 1.42, "rev-vdW-DF2": 1.13, "r²SCAN+rVV10 with spin–orbit coupling": 1.42}, "notes_on_the_results": {"caution": ["At the charge +2 the carrier is lower when spread over the cell in r²SCAN+rVV10, where a higher state that holds it is counted. At the charge +2 the same atoms were 0.4 eV lower as another defect, in r²SCAN+rVV10's rough search, which isn't counted. In the screened hybrid the two carriers come together (negative U), as no stable state was found at the charge +1."]}}, {"transition": "(0/-1)", "caution": "Some of these results are doubtful; see the notes after them.", "from_the_vacuum_eV": {"HSE06": -4.97, "screened hybrid": -5.13, "r²SCAN+rVV10": -5.16, "rev-vdW-DF2": -5.21, "r²SCAN+rVV10 with spin–orbit coupling": -5.16}, "above_the_valence_band_eV": {"HSE06": 1.16, "screened hybrid": 1.36, "r²SCAN+rVV10": 0.74, "rev-vdW-DF2": 0.49, "r²SCAN+rVV10 with spin–orbit coupling": 0.56}, "below_the_conduction_band_eV": {"HSE06": 0.2, "screened hybrid": 0.69, "r²SCAN+rVV10": 0.21, "rev-vdW-DF2": 0.08, "r²SCAN+rVV10 with spin–orbit coupling": 0.23}, "notes_on_the_results": {"caution": ["In rev-vdW-DF2 a carrier spreads over the cell, unlike in HSE06. In HSE06 the charge -1 is never the lowest (negative U)."]}}, {"transition": "(-1/-2)", "caution": "Some of these results are doubtful; see the notes after them.", "from_the_vacuum_eV": {"HSE06": -5.26, "screened hybrid": -5.32, "r²SCAN+rVV10": -5.25, "rev-vdW-DF2": -5.2, "r²SCAN+rVV10 with spin–orbit coupling": -5.24}, "above_the_valence_band_eV": {"HSE06": 0.88, "screened hybrid": 1.18, "r²SCAN+rVV10": 0.65, "rev-vdW-DF2": 0.49, "r²SCAN+rVV10 with spin–orbit coupling": 0.48}, "below_the_conduction_band_eV": {"HSE06": 0.49, "screened hybrid": 0.88, "r²SCAN+rVV10": 0.3, "rev-vdW-DF2": 0.08, "r²SCAN+rVV10 with spin–orbit coupling": 0.3}, "notes_on_the_results": {"caution": ["In rev-vdW-DF2 a carrier spreads over the cell, unlike in HSE06. In HSE06 the charge -1 is never the lowest (negative U)."]}}, {"transition": "(0/-2)", "from_the_vacuum_eV": {"HSE06": -5.12, "screened hybrid": -5.22, "r²SCAN+rVV10": -5.2, "rev-vdW-DF2": -5.2, "r²SCAN+rVV10 with spin–orbit coupling": -5.2}, "above_the_valence_band_eV": {"HSE06": 1.02, "screened hybrid": 1.27, "r²SCAN+rVV10": 0.7, "rev-vdW-DF2": 0.49, "r²SCAN+rVV10 with spin–orbit coupling": 0.52}, "below_the_conduction_band_eV": {"HSE06": 0.34, "screened hybrid": 0.79, "r²SCAN+rVV10": 0.26, "rev-vdW-DF2": 0.08, "r²SCAN+rVV10 with spin–orbit coupling": 0.27}}], "agreement_of_the_methods": "HSE06, r²SCAN+rVV10 and rev-vdW-DF2 agree on the sign of the formation energy from the elements, and span 0.80 eV, or 12% of the largest. HSE06, screened hybrid, r²SCAN+rVV10 and rev-vdW-DF2 agree on its charge at mid-gap. From the vacuum, the 4 functionals' (+2/0) levels span 0.16 eV, or 12% of HSE06's gap. From the vacuum, the 4 functionals' (0/-1) levels span 0.24 eV, or 18% of HSE06's gap. From the vacuum, the 4 functionals' (-1/-2) levels span 0.12 eV, or 9% of HSE06's gap. From the vacuum, the 4 functionals' (0/-2) levels span 0.10 eV, or 7% of HSE06's gap.", "states": [{"charge": 2, "method": "HSE06", "net_spin_μB": 0, "structure": "One Se lies 0.13 Å along the normal and 1.24 Å sideways from a site of Hf, with 2 Se at 2.36 and 2.41 Å and 2 Hf at 2.96 and 3.17 Å. From it, that site's other neighbours are 3 Se at 3.16, 3.25 and 3.59 Å. A site of Se is empty, and around it Hf–Hf is 4.06 Å, against 3.77 Å in the perfect sheet. Those two sites are 2.68 Å apart. Of the host's atoms, these have drawn together: Se–Se from 3.80 to 2.41 Å. The sheet bends by 0.4 Å across the cell.", "Bader_charges_e": ["Se -0.14"], "one_electron_levels_in_the_gap_eV": {"HSE06": [], "r²SCAN+rVV10 with spin–orbit coupling": ["0.68 (×2): empty"]}, "charge_correction_eV": 1.77, "nearest_atoms": ["Se 0.11 -0.10 0.22", "Se -0.28 3.07 0.87", "Se -1.55 2.29 -1.03", "Se 1.96 0.00 1.69", "Se -1.71 -0.06 1.80", "Se 1.96 2.17 -1.86", "Hf 1.99 -2.37 0.41", "Hf -2.07 -2.39 0.52", "Se -3.55 -1.04 -1.23", "Se 3.51 -1.22 -1.44", "Se 0.00 -3.37 1.88", "Se -1.88 -4.25 -1.28", "Se 1.77 -4.29 -1.33", "Hf 3.69 1.20 -0.28", "Hf 1.84 4.34 -0.50", "Hf -3.83 1.22 0.23", "Hf -2.08 4.73 -0.11"], "next_states_found": [{"higher_by_eV": {"HSE06": 0.05}, "net_spin_μB": 0, "structure": "One Se lies 0.36 Å along the normal and 1.24 Å sideways from a site of Hf, with 2 Se at 2.35 and 2.42 Å and 2 Hf at 2.84 and 3.36 Å. From it, that site's other neighbours are 3 Se at 3.19, 3.28 and 3.64 Å. A site of Se is empty, and around it Hf–Hf is 4.41 Å, against 3.77 Å in the perfect sheet. Those two sites are 2.68 Å apart. Of the host's atoms, these have drawn together: Se–Se from 3.80 to 2.41 Å. The sheet bends by 0.3 Å across the cell."}]}, {"charge": 0, "method": "HSE06", "net_spin_μB": 0, "structure": "A site of Hf is empty, and around it Se–Se is 2.39 (×2), 3.40 (×2), 3.81 (×4) and 3.83 (×4) Å, against 3.77 and 3.80 Å in the perfect sheet. Of the host's atoms, these have drawn together: Se–Se from 3.80 to 2.39 Å (×2). The sheet bends by 0.6 Å across the cell.", "one_electron_levels_in_the_gap_eV": {"HSE06": [], "r²SCAN+rVV10 with spin–orbit coupling": []}, "nearest_atoms": ["Se 0.15 -1.87 -0.89", "Se 1.55 -1.07 0.89", "Se -0.15 1.87 0.89", "Se -1.55 1.07 -0.89", "Se 2.03 1.17 -2.18", "Se -2.03 -1.17 2.18", "Hf 3.68 0.02 -0.63", "Hf -1.85 -3.18 0.63", "Hf 1.85 3.18 -0.62", "Hf -3.68 -0.01 0.63", "Hf 2.03 -3.51 0.00", "Hf -2.03 3.52 0.00"], "next_states_found": [{"higher_by_eV": {"HSE06": 0.25}, "net_spin_μB": 0, "structure": "One Se lies 0.09 Å along the normal and 0.77 Å sideways from a site of Hf, with 2 Se at 2.42 Å and 2 Hf at 3.32 and 3.34 Å. From it, that site's other neighbours are 3 Se at 3.12 (×2) and 3.46 Å. A site of Se is empty, and around it Hf–Hf is 4.13 Å, against 3.77 Å in the perfect sheet. Those two sites are 2.68 Å apart."}, {"higher_by_eV": {"HSE06": 0.97}, "net_spin_μB": 2, "structure": "A site of Hf is empty, and around it Se–Se is 2.39, 3.44, 3.54 (×2), 3.71 (×2), 3.72, 3.74, 3.98 (×2) and 4.00 (×2) Å, against 3.77 and 3.80 Å in the perfect sheet. Of the host's atoms, these have drawn together: Se–Se from 3.80 to 2.39 Å. The sheet bends by 0.5 Å across the cell."}]}, {"charge": -1, "method": "HSE06", "net_spin_μB": 1, "structure": "A site of Hf is empty, and around it Se–Se is 2.38, 3.41, 3.52 (×2), 3.73 (×2), 3.74, 3.76, 3.99 (×2) and 4.01 (×2) Å, against 3.77 and 3.80 Å in the perfect sheet. Of the host's atoms, these have drawn together: Se–Se from 3.80 to 2.38 Å. The sheet bends by 0.5 Å across the cell.", "largest_moments_μB": ["Se 0.43", "Se 0.42"], "one_electron_levels_in_the_gap_eV": {"HSE06": ["0.88: down, empty, 85% on Se, 15% on Hf"], "r²SCAN+rVV10 with spin–orbit coupling": ["0.15: empty"]}, "charge_correction_eV": 0.45, "nearest_atoms": ["Se 1.47 -1.01 0.90", "Se 0.14 -1.79 -0.91", "Se -1.91 1.05 -1.28", "Se 0.05 2.18 1.28", "Se 2.02 1.22 -2.05", "Se -2.07 -1.14 2.06", "Hf 1.83 3.18 -0.42", "Hf -3.67 0.00 0.42", "Hf -1.89 -3.16 0.53", "Hf 3.68 0.05 -0.53", "Hf -1.89 3.27 0.00", "Hf 2.00 -3.46 0.00"]}, {"charge": -2, "method": "HSE06", "net_spin_μB": 0, "structure": "A site of Hf is empty, and around it Se–Se is 2.38, 3.67 (×2), 3.70 (×4), 3.88 and 4.08 (×4) Å, against 3.77 and 3.80 Å in the perfect sheet. Of the host's atoms, these have drawn together: Se–Se from 3.80 to 2.38 Å. The sheet bends by 0.3 Å across the cell.", "one_electron_levels_in_the_gap_eV": {"HSE06": [], "r²SCAN+rVV10 with spin–orbit coupling": []}, "charge_correction_eV": 1.82, "nearest_atoms": ["Se 1.46 -1.02 0.93", "Se 0.16 -1.77 -0.93", "Se 0.07 2.33 1.50", "Se -2.05 1.10 -1.50", "Se -2.10 -1.11 1.93", "Se 2.02 1.26 -1.93", "Hf -1.82 3.15 0.00", "Hf 1.79 3.17 -0.17", "Hf -3.64 0.04 0.17", "Hf 3.66 0.07 -0.47", "Hf -1.89 -3.13 0.47", "Hf 1.99 -3.45 0.00"]}], "lowest_neutral_shapes_of_the_search": [{"method": "r²SCAN+rVV10, roughly, in the small cell", "above_the_lowest_eV": 0.0, "net_spin_μB": 0, "structure": "A site of Hf is empty, and around it Se–Se is 2.42 (×2), 3.34 (×2) and 3.78 (×8) Å, against 3.75 and 3.79 Å in the perfect sheet. Of the host's atoms, these have drawn together: Se–Se from 3.79 to 2.42 Å (×2). The sheet bends by 0.3 Å across the cell."}, {"method": "r²SCAN+rVV10, roughly, in the small cell", "above_the_lowest_eV": 0.2, "net_spin_μB": 0, "structure": "One Se lies 0.06 Å along the normal and 0.78 Å sideways from a site of Hf, with 2 Se at 2.44 Å and 2 Hf at 3.27 and 3.29 Å. From it, that site's other neighbours are 3 Se at 3.15 (×2) and 3.42 Å. A site of Se is empty, and around it Hf–Hf is 4.06 Å, against 3.75 Å in the perfect sheet. Those two sites are 2.67 Å apart."}, {"method": "r²SCAN+rVV10, roughly, in the small cell", "above_the_lowest_eV": 0.48, "net_spin_μB": 0, "structure": "A site of Hf is empty, and around it Se–Se is 2.41, 3.48, 3.66, 3.70 (×2), 3.76, 3.81, 3.86, 3.94, 4.03, 4.32 and 4.70 Å, against 3.75 and 3.79 Å in the perfect sheet. Of the host's atoms, these have drawn together: Se–Se from 3.79 to 2.41 Å and Se–Se from 3.75 to 2.43 Å. Of the host's atoms, these have drawn apart: Hf–Se from 2.67 to 3.48 Å. The sheet bends by 0.3 Å across the cell."}, {"method": "r²SCAN+rVV10, roughly, in the small cell", "above_the_lowest_eV": 0.72, "net_spin_μB": 0, "structure": "A site of Hf is empty, and around it Se–Se is 2.43 (×2), 3.25, 3.28, 3.44, 3.54 (×2), 3.68, 3.72, 3.83, 3.85 and 4.24 Å, against 3.75 and 3.79 Å in the perfect sheet. Of the host's atoms, these have drawn together: Se–Se from 3.79 to 2.43 Å (×2). The sheet bends by 0.2 Å across the cell."}], "run_times": ["r²SCAN+rVV10 single point in our DFT code (36 atoms): 17 s on 4 vCPUs (AMD EPYC).", "r²SCAN+rVV10 rough relaxations of the search, up to eight in turn, in our DFT code, 18 runs (35 atoms): 100 to 1,029 s each on 4 vCPUs (AMD EPYC, Intel Xeon).", "relaxations with a learned potential, and not DFT (35 atoms): 6 s on one shared H100.", "relaxations with the learned potential PET-MAD, and not DFT (35 atoms): 64 s on 16 vCPUs (Intel Xeon).", "r²SCAN+rVV10 single point in our DFT code, 6 runs (107 to 108 atoms): 53 to 196 s each on 16 vCPUs (AMD EPYC, Intel Xeon).", "r²SCAN+rVV10 relaxation in our DFT code, 13 runs (107 atoms): 141 to 583 s each on 16 vCPUs (AMD EPYC, AMD EPYC 9755, Intel Xeon).", "HSE06 single point in our DFT code (108 atoms): 14 s on one H200.", "HSE06 relaxation in our DFT code, 3 runs (107 atoms): 906 to 2,178 s each on 16 vCPUs (AMD EPYC, Intel Xeon).", "HSE06 relaxation in our DFT code, 8 runs (107 atoms): 13 to 35 s each on one H200.", "HSE06 relaxation in our DFT code (107 atoms): 24 s on one H100.", "HSE06 search for a lower electronic state in our DFT code, in which at least one calculation stopped for want of memory, 2 runs (107 atoms): 1,589 to 2,602 s each on 16 vCPUs (AMD EPYC).", "HSE06 search for a lower electronic state in our DFT code, 2 runs (107 atoms): 1,033 to 1,662 s each on 60 vCPUs (AMD EPYC, Intel Xeon).", "r²SCAN+rVV10 search for a lower electronic state in our DFT code, 5 runs (107 atoms): 320 to 473 s each on 16 vCPUs (AMD EPYC).", "screened hybrid single point in our DFT code (108 atoms): 35 s on one H200.", "screened hybrid single point with a search for a lower electronic state in our DFT code (107 atoms): 5,355 s on 32 vCPUs (Intel Xeon).", "rev-vdW-DF2 single point in our DFT code (108 atoms): 38 s on 16 vCPUs (AMD EPYC).", "rev-vdW-DF2 relaxation with a search for a lower electronic state in our DFT code, 4 runs (107 atoms): 92 to 613 s each on 16 vCPUs (AMD EPYC, Intel Xeon).", "r²SCAN+rVV10 spin–orbit single point in our DFT code (108 atoms): 21 s on one H100.", "r²SCAN+rVV10 spin–orbit single point with a search for a lower electronic state in our DFT code (107 atoms): 491 s on 32 vCPUs (AMD EPYC).", "HSE06 search for a lower electronic state in our DFT code, 2 runs (107 atoms): 40 to 62 s each on one H200.", "screened hybrid single point with a search for a lower electronic state in our DFT code, 3 runs (107 atoms): 55 to 118 s each on one H200.", "r²SCAN+rVV10 spin–orbit single point with a search for a lower electronic state in our DFT code, 3 runs (107 atoms): 23 to 39 s each on one H200.", "HSE06 search for a lower electronic state in our DFT code (107 atoms): 59 s on one H100."]}